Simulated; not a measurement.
{"formula": "C18H10FeN6Ni", "space_group": "Pnnm", "property": "electric field gradients and quadrupole couplings", "method": {"name": "r²SCAN+rVV10", "program": "our DFT code", "known_error": "In our tests on 74 crystals, 83 quadrupole couplings of various elements lay typically 10% from the measured ones, and within 25% four times in five, though small ones can be far off."}, "notes": ["The gradients are for atoms at rest. Vzz is the tensor's principal value of largest size. A coupling is the size of eQVzz/h, for the isotope's tabulated quadrupole moment Q (Stone, IAEA, INDC(NDS)-0833, 2021). A site's number counts its element's sites in the structure's order.", "The gradient at Ni is less sure than the known error says. In our repeats of gradients over 0.3 × 10²¹ V/m² that passed our other checks, our DFT code's and VASP's sizes differed by over a quarter at 17 of 48 sites of Ni and 12 of 44 of Ir, against 4% of all others.", "Our tests had no ²H, and no ¹⁴N in a molecule. Where water or a CH₃, NH₃ or NH₄ group turns, a measured coupling is an average, and can be far smaller.", "The remaining notes are on the crystal's structure and ground state.", "The gap in r²SCAN+rVV10 is typically 20 to 30% too narrow, by our tests."], "caution": "Some of these results are doubtful; see the notes after them.", "values": {"sites": {"Fe": {"Vzz_1e21_V_per_m2": -2.32, "asymmetry": 0.88}, "Ni": {"Vzz_1e21_V_per_m2": -6.63, "asymmetry": 0.05, "isotope": "61Ni", "quadrupole_coupling_size_MHz": 26.0, "highest_NQR_line_MHz": 13.0}, "C1": {"Vzz_1e21_V_per_m2": 1.94, "asymmetry": 0.93}, "C2": {"Vzz_1e21_V_per_m2": 2.59, "asymmetry": 0.87}, "C3": {"Vzz_1e21_V_per_m2": 3.47, "asymmetry": 0.21}, "C4": {"Vzz_1e21_V_per_m2": -2.22, "asymmetry": 0.02}, "C5": {"Vzz_1e21_V_per_m2": 2.94, "asymmetry": 0.98}, "C6": {"Vzz_1e21_V_per_m2": 3.12, "asymmetry": 0.04}, "C7": {"Vzz_1e21_V_per_m2": -2.57, "asymmetry": 0.1}, "C8": {"Vzz_1e21_V_per_m2": -5.03, "asymmetry": 0.07}, "N1": {"Vzz_1e21_V_per_m2": -5.69, "asymmetry": 0.17, "Vzz_axis": "at 58° to its shortest bond (to C)", "isotope": "14N", "quadrupole_coupling_size_MHz": 2.81, "highest_NQR_line_MHz": 2.23}, "N2": {"Vzz_1e21_V_per_m2": -4.83, "asymmetry": 0.25, "Vzz_axis": "towards a neighbouring C", "isotope": "14N", "quadrupole_coupling_size_MHz": 2.39, "highest_NQR_line_MHz": 1.94}, "H1": {"Vzz_1e21_V_per_m2": 2.82, "asymmetry": 0.06, "isotope": "2H", "quadrupole_coupling_size_MHz": 0.195, "highest_NQR_line_MHz": 0.149}, "H2": {"Vzz_1e21_V_per_m2": 2.84, "asymmetry": 0.09, "isotope": "2H", "quadrupole_coupling_size_MHz": 0.197, "highest_NQR_line_MHz": 0.152}, "H3": {"Vzz_1e21_V_per_m2": 2.82, "asymmetry": 0.08, "isotope": "2H", "quadrupole_coupling_size_MHz": 0.195, "highest_NQR_line_MHz": 0.151}, "H4": {"Vzz_1e21_V_per_m2": 3.16, "asymmetry": 0.02, "isotope": "2H", "quadrupole_coupling_size_MHz": 0.219, "highest_NQR_line_MHz": 0.165}, "H5": {"Vzz_1e21_V_per_m2": 2.83, "asymmetry": 0.07, "isotope": "2H", "quadrupole_coupling_size_MHz": 0.195, "highest_NQR_line_MHz": 0.15}}}, "structure": {"cell": {"a": 6.807, "b": 16.982, "c": 6.903}, "sites": [["Fe", "2a", 0, 0, 0], ["Ni", "2c", 0, 0.5, 0], ["C", "4g", 0.0374, 0.249, 0], ["C", "4g", 0.0763, 0.1681, 0], ["C", "4g", 0.1592, 0.7266, 0], ["C", "4g", 0.1938, 0.3041, 0], ["C", "4g", 0.2537, 0.8622, 0], ["C", "4g", 0.3046, 0.7834, 0], ["C", "4g", 0.3241, 0.3522, 0], ["C", "8h", 0.1864, 0.5146, 0.1873], ["N", "4g", 0.0658, 0.8864, 0], ["N", "8h", 0.1921, 0.0159, 0.1945], ["H", "4g", 0.1938, 0.6643, 0], ["H", "4g", 0.2257, 0.1463, 0], ["H", "4g", 0.364, 0.908, 0], ["H", "4g", 0.4379, 0.3954, 0], ["H", "4g", 0.458, 0.7667, 0]], "relaxed_in": "r²SCAN+rVV10", "starting_structure": "a measured one from the Crystallography Open Database"}, "ground_state": {"method": "r²SCAN+rVV10", "program": "our DFT code", "energy_above_hull_meV_per_atom": 340, "magnetic_order": "none"}, "notes_on_the_results": {"notes": ["By Löwdin's projections, N1's p orbital along the axis of Vzz holds 1.48 electrons, and the two across it 1.20 each on average; N2's p orbital along the axis of Vzz holds 1.42 electrons, and the two across it 1.23 each on average. These counts move charge from anions to cations, so they compare only between sites with like neighbours, and to about 0.03 electron. In our tests such counts followed large changes of a gradient, but not always those of about 10%.", "Where the asymmetry is near 1, Vzz's sign and axis say little.", "The remaining notes are on the crystal's structure and ground state.", "Its volume ends 12% smaller than in the measured structure from which it began. The calculation leaves out thermal and zero-point expansion.", "The crystal's relaxation began in space group P2_12_12 with 72 atoms in the primitive cell, and ended within 0.03 Å of the higher symmetry of space group Pnnm."]}, "run_times": {"this_property": ["Our DFT code, r²SCAN+rVV10 single point with electric field gradients (72 atoms, 60 k-points): 55 s on 16 vCPUs (AMD EPYC).", "Our DFT code, r²SCAN+rVV10 single point (72 atoms, 60 k-points): 73 s on 16 vCPUs (AMD EPYC).", "Together these used 34 vCPU-minutes."]}}